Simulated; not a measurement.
{"formula": "Er2RuIn", "space_group": "P4/mmm", "property": "orbital make-up of the electronic states", "method": {"name": "r²SCAN, with Löwdin's projections of the states", "program": "our DFT code", "known_error": "In our tests on 61 crystals, our DFT code and VASP agreed within 0.05 eV on a centre and 1 point on a share nine times in ten, but another choice of orbitals often changes a share by 10 to 60% of itself, and typically moves a centre by 0.1 eV, or by 0.3 for an early metal's d and 0.7 for a metal's p."}, "notes": ["Our DFT code projects the states on free atoms' orbitals, made orthogonal by Löwdin's method, and our own script averages over energy, so counts and shares are approximate.", "A shell's centre is the mean energy of the middle 80% of its filled states, over all its element's atoms, and its marks are the means around their 10% and 90% points. Its count includes its share of the bonds, so a formally empty shell has one too.", "Energies are from the Fermi level, and states are counted down to −12 eV, or −17 for Er 5d, In 5s and In 5p. A shell may have gaps between its marks, so its centre is a mean and needn't be a level. Weight in a distant band can pull a mark far out, and the centre too.", "Densities of states are of both spins, and are converged to about 5%, except beside narrow peaks and in dips. Those at the Fermi level are averaged over about 0.1 eV, so beside a steep edge they take in its tail.", "The rest of the states lies in shells that aren't named, such as most elements' outer s, or in no orbital, as between the atoms. Most metals' empty p shells aren't projected on, so their neighbours' counts and shares take in part of that weight.", "The d shell of Er is wide enough to take in part of the neighbours' states, so its weight in the filled states and at the Fermi level can be too high.", "These states are calculated without spin–orbit coupling, which would split In 5p.", "The remaining notes are on the crystal's structure and ground state.", "Er is calculated as trivalent, with its 4f electrons held in the core, so their moment and levels are left out. Its PAW file is pslibrary's, regenerated with an added f projector that was set by agreement with VASP."], "structure": {"cell": {"a": 3.426, "c": 7.59}, "sites": [["Er", "2g", 0, 0, 0.2116], ["Ru", "1c", 0.5, 0.5, 0], ["In", "1d", 0.5, 0.5, 0.5]], "relaxed_in": "r²SCAN", "starting_structure": "a measured one from the Crystallography Open Database"}, "values": {"filled_shells": {"Er 5d": {"electrons_per_atom": 2.1, "centre_eV": -2.04, "lower_mark_eV": -4.3, "upper_mark_eV": -0.5}, "Ru 4d": {"electrons_per_atom": 7.4, "centre_eV": -1.89, "lower_mark_eV": -2.9, "upper_mark_eV": -1.0}, "In 5s": {"electrons_per_atom": 1.1, "centre_eV": -5.69, "lower_mark_eV": -7.6, "upper_mark_eV": -2.6}, "In 5p": {"electrons_per_atom": 2.2, "centre_eV": -2.18, "lower_mark_eV": -5.6, "upper_mark_eV": -0.4}}, "states_at_the_fermi_level_per_eV_per_atom": 0.36, "mean_states_per_eV_per_atom_in_ranges_from_the_fermi_level": {"−1.5 to 0 eV": 0.79, "−0.3 to 0 eV": 0.45, "0 to 0.3 eV": 0.3, "0 to 1.5 eV": 0.49}, "shares_at_the_fermi_level_percent": {"Er 5d": 44, "In 5p": 25, "Ru 4d": 21, "In 5s": 1, "the rest": 9}, "states_at_the_fermi_level_per_eV_per_atom_of_its_element": {"Er 5d": 0.31, "Ru 4d": 0.3, "In 5s": 0.02, "In 5p": 0.36}}, "ground_state": {"method": "r²SCAN", "program": "our DFT code", "energy_above_hull_meV_per_atom": 0, "magnetic_order_without_4f_moments": "none"}, "notes_on_the_results": {"notes": ["Within 1.5 eV of the Fermi level the density of states, per eV and atom and averaged over about 0.1 eV, is highest (1.57) at the lower end of that range. Within 1.5 eV of the Fermi level it is lowest (0.30) at +0.20 eV."]}, "run_times": {"this_property": ["Our DFT code, r²SCAN single point with density of states (4 atoms, 500 k-points, 3,249-point k-mesh for the density of states): 23 s on 4 vCPUs (AMD EPYC)."]}}